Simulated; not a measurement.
{"formula": "Cu3CdTi4O12", "space_group": "Im-3", "property": "relaxed structure and formation energy", "method": {"name": "r²SCAN", "program": "dft", "known_error": "On oxides and halides in our tests, it missed measured formation enthalpies by 0.07 eV per atom and volumes by 1% on average. Its competing phases and elements may have used one too. Put on one zero, their energies agreed within 0.13 meV per atom in nine of ten, but about one magnetic run in fifty ended in another state."}, "notes": ["A learned potential took the relaxation's first steps, and DFT finished it. No distortion of lower symmetry was looked for, except any that an order of spins or orbitals brings, so the crystal may be unstable against one.", "The hull is built from a list of measured and predicted phases of these elements, in the same method. Most of those were relaxed by a learned potential and then loosely by DFT, which in a few left the potential's cell as it was.", "In our tests the cohesive energies of 22 transition metals missed by 0.4 eV per atom on average, and a compound carries its elements' errors in proportion.", "The formation energy is relative to fcc Cu, hcp Cd, ω-Ti (lower in r²SCAN than its usual form) and O₂ molecules.", "Our list of phases has no other structure of this formula, so none was compared.", "Its gap is called direct or indirect in the zone of the magnetic cell, which is twice as large as the crystal's primitive cell and folds its bands.", "r²SCAN can choose the wrong magnetic order, or give one to a crystal that really has none."], "caution": "Some of these results are doubtful; see the notes after them.", "values": {"formation_energy_eV_per_atom": -2.333, "energy_above_hull_meV_per_atom": 32, "cohesive_energy_eV_per_atom": 5.61, "band_gap_eV": 1.22, "gap_is_direct": false, "least_direct_gap_eV": 1.32, "density_g_per_cm3": 5.66, "volume_Å3_per_atom": 10.07, "magnetic_order": "antiferromagnetic", "kind_of_order_is_decided_in_this_method": true, "net_moment_μB_per_formula_unit": 0.0, "dimensions_of_bonding": 3, "is_polar": false, "nearest_neighbours_Å": {"Cu–O": 1.95, "Ti–O": 1.96, "Cd–O": 2.61}, "neighbours": {"Cu": "8 O (4 at 1.95 and 4 at 2.78 Å) [CuO₄ square, angles 85 to 95°; 4 more O at 3.27 Å]", "Cd": "12 O at 2.61 Å [CdO₁₂ icosahedron]", "Ti": "6 O at 1.96 Å [TiO₆ octahedron]", "O": "2 Cu at 1.95 and 2.78 Å, 2 Ti at 1.96 Å and 1 Cd at 2.61 Å"}, "shortest_distances_of_other_pairs_Å": {"Cu–Ti": 3.2, "Cd–Ti": 3.2, "Cu–Cu": 3.69, "Cu–Cd": 3.69, "Ti–Ti": 3.69}, "lowest_mixture_of_other_formulas": [{"formula": "TiO2", "space_group": "I4_1/amd", "share_of_atoms": 0.45, "formation_energy_eV_per_atom": -3.326, "structure_is_from": "the Materials Project"}, {"formula": "CuO", "space_group": "C2/c", "share_of_atoms": 0.3, "formation_energy_eV_per_atom": -0.771, "structure_is_from": "the Materials Project"}, {"formula": "CdTiO3", "space_group": "R-3", "share_of_atoms": 0.25, "formation_energy_eV_per_atom": -2.547, "structure_is_from": "the Materials Project"}], "energy_above_that_mixture_meV_per_atom": 32}, "measured": ["Measured at an unlisted temperature: a = 7.390 Å (Izvestiya Akademii Nauk SSSR, Neorganicheskie Materialy 27, 1991, 1991; COD 1536897). The relaxed volume is 0.2% smaller. In the measured cell, the relaxed fractional coordinates put every atom within 0.04 Å of its measured place.", "Measured: volume 10.09 Å³/atom (diffraction)."], "structure": {"cell": {"a": 7.384}, "sites": [["Cu", "6b", 0, 0.5, 0.5], ["Cd", "2a", 0, 0, 0], ["Ti", "8c", 0.25, 0.25, 0.25], ["O", "24g", 0, 0.1782, 0.3047]], "relaxed_in": "r²SCAN", "before_relaxation": {"source": "a measured one from the Crystallography Open Database", "space_group": "Im-3", "cell": {"a": 7.39}, "sites": [["Cu", "6b", 0, 0.5, 0.5], ["Cd", "2a", 0, 0, 0], ["Ti", "8c", 0.25, 0.25, 0.25], ["O", "24g", 0, 0.173, 0.306]]}}, "notes_on_the_results": {"notes": ["Through its 8 O, Cu shares edges with 4 Cu, 2 Cd and 8 Ti, and corners with 4 Cd. Through its 12 O, Cd shares faces with 8 Ti, edges with 6 Cu, and corners with 12 Cu. Through its 6 O, Ti shares faces with 2 Cd, edges with 6 Cu, and corners with 6 Ti (Ti–O–Ti 140°).", "The TiO₂ in the mixture lies 14 meV per atom below its usual form, which is in space group P4_2/mnm (COD 9001681).", "The relaxed crystal is itself among the listed phases, one from the Materials Project, and the Materials Project or the COD lists a sample in its space group.", "Without a U, the gap in r²SCAN of a compound with moments on an open d shell can be several times too narrow."]}, "run_times": {"relaxation_and_ground_state": ["r²SCAN single point, 5 runs (20 atoms): from 10 s (5×5×5 k-mesh, light settings) to 24 s (6×6×6 k-mesh, spin-polarised) on 4 vCPUs, summing to 80 s.", "r²SCAN single point, 4 runs (spin-polarised): from 10 s (20 atoms, 5×5×5 k-mesh, light settings) to 20 s (40 atoms, 54 k-points, light settings) on 16 vCPUs, summing to 59 s.", "r²SCAN relaxation (20 atoms, 5×5×5 k-mesh, spin-polarised, 5 steps): 13 s on 16 vCPUs (AMD EPYC).", "r²SCAN single point with band energies, 2 runs (40 atoms, 108 k-points, spin-polarised): 14 s (bands at 10 k-points) and 35 s (bands at 17 k-points) on 16 vCPUs.", "Together these used 38 vCPU-minutes."]}}